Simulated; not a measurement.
{"formula": "Mg3NF3", "space_group": "Pm-3m", "property": "vacancy", "of": {"defect": "Mg vacancy", "charge": 0}, "method": {"name": "r²SCAN supercell, relaxed in a fixed cell", "program": "dft", "known_error": "In 25 pure metals the vacancy's energy was 0.3 eV from the measured one on average and up to 1.1 eV off, and five vacancies other than O's in compounds with a gap were 0.2 to 1.1 eV too low; no alloy or metallic compound was checked, and of magnetic compounds only two oxides, whose O vacancies were 0.3 and 0.9 eV too high."}, "notes": ["It is in a supercell of 84 atoms that repeats every 10.3 Å.", "In the compound the chemical potential of Mg is at most its element's, and wherever it is lower, the vacancy costs less by as much.", "Only the neutral defect was calculated, though in a crystal with a gap a charged one may cost less.", "The remaining notes are on the crystal's structure and ground state.", "The gap in r²SCAN is typically 20 to 30% too narrow, by our tests."], "caution": "Some of these results are doubtful; see the notes after them.", "structure": {"cell": {"a": 4.205}, "sites": [["Mg", "3c", 0, 0.5, 0.5], ["N", "1b", 0.5, 0.5, 0.5], ["F", "3d", 0.5, 0, 0]], "relaxed_in": "r²SCAN", "starting_structure": "a measured one from the Crystallography Open Database"}, "values": {"formation_energy_with_its_atom_put_in_its_element_eV": 5.85, "the_same_with_no_atom_moved_eV": 6.88, "element_as": "hcp Mg (space group P6_3/mmc)", "change_of_net_moment_muB": 2.0}, "ground_state": {"method": "r²SCAN", "program": "dft", "energy_above_hull_meV_per_atom": 0, "magnetic_order": "none"}, "notes_on_the_results": {"notes": ["Relaxing moves the nearest atoms: 2 N by 0.04 Å outwards; 4 F by 0.12 Å outwards.", "The crystal's gap in r²SCAN is 4.47 eV, and the vacancy leaves 2.0 empty states in it, about 1.2 eV above the valence band.", "Many real oxides, nitrides and halides trap a hole on one or two anions beside a cation's vacancy, and a functional without exact exchange tends to spread it. So such a vacancy's empty levels may lie much deeper in the gap, and nothing here shows that it is a shallow acceptor.", "A learned potential (PET-OMat) gave DFT its first guess, and found no other low minimum by pushing the atoms around this vacancy. Two further starting structures for DFT had a new bond between two of the vacancy's anions. Those gave no clearly lower form."]}, "run_times": {"this_property": ["The learned potential PET-OMat, relaxations of a supercell with a vacancy (83 atoms, 1 defect position): 39 s on 16 vCPUs (Intel Xeon).", "r²SCAN relaxation in a fixed cell, 7 runs (8 k-points): from 17 s (84 atoms, 5 steps) to 65 s (83 atoms, spin-polarised, 7 steps) on 16 vCPUs (AMD EPYC), summing to 4.9 min.", "r²SCAN single point, 8 runs (83 atoms, spin-polarised): from 25 s (8 k-points) to 53 s (3×3×3 k-mesh) on 16 vCPUs (AMD EPYC), summing to 4.3 min.", "r²SCAN single point, 2 runs (7 atoms): 5 s (96 k-points) and 8 s (324 k-points) on 4 vCPUs (AMD EPYC).", "Together these used 2.6 vCPU-hours.", "Its runs, timed or not, include those on the perfect crystal, but not any shared ones behind its element's energy."]}}